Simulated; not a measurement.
{"reaction": "GeF4(OMe2) → GeF4 + Me2O", "what": "Loss of OMe2 from (dimethyl ether)tetrafluorogermanium as a neutral molecule, in the gas", "ligands": {"OMe2": "dimethyl ether"}, "about": "Each species is calculated as one uncharged molecule in vacuum, in its lowest form found, whatever its form in a real solid, liquid or vapour. Molecules are chosen to fill series, and some have never been made.", "series": ["Loss of OMe2 from MF4(OMe2) as a neutral molecule, in the gas", "Loss of L from GeF4L as a neutral molecule, in the gas"], "method": {"program": "The DFT code, in Gaussian basis sets, with all electrons and scalar relativity (X2C).", "structures": "Shapes, conformers and spins were searched with the learned potential OrbMol-v2. The lowest few of each spin were then relaxed in PBE0-D3(BJ), which also gave the harmonic vibrations. That used x2c-TZVPPall on C and H, and the energies' basis on other atoms.", "energies": "Single points on those structures, each with a search for lower electronic states, in x2c-TZVPPall (quadruple zeta from K on) with added diffuse functions, and with no counterpoise correction. Open shells are unrestricted, and so is a singlet where that lowers it. Each species has the spin that is lowest in ωB97M-V, which is the main method. ωB97M(2) is a double hybrid.", "CCSD(T)": "On restricted Hartree–Fock orbitals, in x2c-TZVPPall, plus MP2's change on going to x2c-QZVPPall with added diffuse functions. Hf to Hg instead have cc-pwCVTZ-PP and cc-pwCVQZ-PP, with core potentials. The valence is correlated, with any shells just under it, and the rest is frozen. It isn't extrapolated to a complete basis.", "thermal_terms": "An ideal gas at 1 bar, of rigid rotors with PBE0-D3(BJ)'s unscaled harmonic vibrations. The entropy of modes under about 100 cm⁻¹ is damped by Grimme's formula. Only one conformer counts, so entropies and free energies of floppy molecules are rough. All the methods share these terms, and the spin–orbit shift.", "charges_and_bond_orders": "Intrinsic charges and spin populations come from the DFT code's own form of intrinsic atomic orbitals, and bond orders are Wiberg–Mayer indices in similar orbitals.", "spin_orbit_coupling": "Only degenerate radicals' first-order lowering is counted, from their PBE0 orbitals, or for a free atom from the DFT code's built-in PBE atom."}, "check_against_measurements": "This reaction counts as unchecked, as the check had too few cases like it. On 25 measured binding enthalpies of neutral ligands (mostly CO on transition metals, and amines and ethers on group 13), ωB97M-V is off by a mean of 13 kJ/mol (12%), and misses the marks that were set beforehand.", "check_of_the_search": "Of 139 random reactions that were searched again, with 2.5 times the effort and other random starts, 0 of 263 species and 2 of 32 saddles came out over 4 kJ/mol lower. The largest fall in a barrier was 41 kJ/mol (13%). The reaction enthalpies moved by a mean of 0.1 kJ/mol (0.04%). That leaves out 1 whose repeat hadn't ended.", "products_less_reactants": {"enthalpy_at_298_K_kJ_per_mol": {"ωB97M-V": 45.4, "PBE0-D3(BJ)": 36.5, "r²SCAN-D4": 46.5, "ωB97M(2)": 43.1, "CCSD(T)": 43.1}, "agreement": "The 5 values agree on its sign. They span 10 kJ/mol, or 22% of ωB97M-V's.", "its_parts_kJ_per_mol": {"ωB97M-V electronic energy": 52.9, "spin–orbit shift": 0.0, "PBE0-D3(BJ) zero-point energy": -7.7, "heating to 298 K": 0.1}, "PBE0-D3(BJ)_entropy_at_298_K_J_per_mol_K": 145, "ωB97M-V_Gibbs_energy_at_1_bar_kJ_per_mol": {"298 K": 2, "500 K": -28, "700 K": -58}, "D3(BJ)_dispersion's_part_of_PBE0's_value_kJ_per_mol": 11.0}, "the_broken_bond_in_PBE0-D3(BJ)": {"ligand": "OMe2", "distances_Å": {"Ge–O": 2.201}, "bond_order": 0.26, "relaxed_force_constant_N_per_m": 36, "ligand's_intrinsic_charge_e": 0.17, "ligand's_Bader_charge_e": 0.09, "electronic_energy_to_part_the_unrelaxed_fragments_kJ_per_mol": 95, "their_relaxation_afterwards_kJ_per_mol": {"the rest": -47, "the ligand": -3}}, "ceilings_on_the_rate": {"method": "A rough ceiling, as no path was searched: the equilibrium constant, times the rate at which the two products would rejoin if every collision of hard spheres 5 Å across did so, and at most kT/h. A barrier to rejoining, a change of spin or the need to line up makes the real rate lower, perhaps by powers of ten. It's the forward rate alone, in the high-pressure limit, so a small molecule at a reactor's pressure can be far slower, and a surface far faster. The rates aren't checked against measurements, and an error of 10 kJ/mol changes one 8-fold at 300 °C. The methods share their entropies, whose error can be tenfold too, and isn't in the spread.", "200 °C": {"log10_of_the_rate_per_s": {"ωB97M-V": 12.5, "PBE0-D3(BJ)": 13.0, "r²SCAN-D4": 12.4, "ωB97M(2)": 12.7, "CCSD(T)": 12.7}, "spread_across_methods_in_powers_of_ten": 0.6, "at the cap that kT/h sets": ["PBE0-D3(BJ)"], "in_ωB97M-V": {"set_by": "the products' parting", "ΔH_kJ_per_mol": 43, "log10_of_the_prefactor_of_exp(−ΔH/RT)_per_s": 17.2}}, "300 °C": "In every method it's at the cap that kT/h sets, 10^13.1 per s, so the energies don't limit it.", "400 °C": "In every method it's at the cap that kT/h sets, 10^13.1 per s, so the energies don't limit it."}, "species": [{"species": "GeF4(OMe2)", "name": "(dimethyl ether)tetrafluorogermanium", "formula": "C2H6F4GeO", "spin": "singlet", "starts_relaxed": {"by the learned potential": 40, "by DFT, until clearly higher": 1}, "in_PBE0-D3(BJ)": {"bonds_to_the_centre": [{"ligand": "F", "count": 4, "distances_Å": {"Ge–F": 1.705}, "bond_order": 0.67, "relaxed_force_constant_N_per_m": 464, "ligand's_intrinsic_charge_e": -0.53}, {"ligand": "OMe2", "count": 1, "distances_Å": {"Ge–O": 2.201}, "bond_order": 0.26, "relaxed_force_constant_N_per_m": 36, "ligand's_intrinsic_charge_e": 0.17}], "angles_degrees": {"F–Ge–F": [99, 117, 118], "F–Ge–O": [81, 82, 180]}, "centre's_charge_e": {"intrinsic": 1.96, "Bader": 2.73}, "dipole_moment_D": 5.37, "highest_filled_level_eV": -9.27, "orbital_gap_eV": 8.12, "zero_point_energy_kJ_per_mol": 243.1, "entropy_at_298_K_J_per_mol_K": 423, "strongest_harmonic_infrared_bands_[cm⁻¹,km/mol]": [[726, 134], [754, 105], [762, 105], [938, 69], [1103, 69]], "atoms_Å": "Ge 0.000 0.000 0.000; F -0.034 1.516 0.778; F -0.530 -0.974 1.304; F -1.256 -0.342 -1.109; F 1.512 -0.736 -0.279; C 1.125 0.571 -2.840; O 0.689 1.258 -1.669; C -0.137 2.372 -1.998; H 0.269 0.153 -3.376; H 1.659 1.273 -3.483; H 1.794 -0.222 -2.523; H -1.046 2.035 -2.502; H 0.422 3.046 -2.650; H -0.386 2.878 -1.071"}}, {"species": "GeF4", "name": "germanium tetrafluoride", "formula": "F4Ge", "spin": "singlet", "starts_relaxed": {"by the learned potential": 16, "by DFT, until clearly higher": 3}, "in_PBE0-D3(BJ)": {"bonds_to_the_centre": [{"ligand": "F", "count": 4, "distances_Å": {"Ge–F": 1.686}, "bond_order": 0.72, "relaxed_force_constant_N_per_m": 540, "ligand's_intrinsic_charge_e": -0.51}], "angles_degrees": {"F–Ge–F": [109]}, "centre's_charge_e": {"intrinsic": 2.05, "Bader": 2.73}, "dipole_moment_D": 0.0, "highest_filled_level_eV": -12.75, "orbital_gap_eV": 10.66, "zero_point_energy_kJ_per_mol": 25.7, "entropy_at_298_K_J_per_mol_K": 303, "strongest_harmonic_infrared_bands_[cm⁻¹,km/mol]": [[265, 124], [795, 334]], "atoms_Å": "Ge 0.000 0.000 0.000; F 1.228 -0.919 -0.701; F 0.504 1.603 0.133; F -0.352 -0.608 1.533; F -1.380 -0.076 -0.965"}}, {"species": "Me2O", "name": "dimethyl ether", "formula": "C2H6O", "smiles": "COC", "spin": "singlet"}], "run_times": ["search over shapes, conformers and spins, with the learned potential OrbMol-v2, 3 runs (5 to 14 atoms): 13 to 90 s each on 4 vCPUs (AMD EPYC).", "PBE0-D3(BJ) relaxations and vibrations, in the DFT code (14 atoms): 144 s on 8 vCPUs (AMD EPYC).", "single points in four functionals, with PBE0's charges and bond orders, in the DFT code (14 atoms): 65 s on 8 vCPUs (AMD EPYC).", "PBE0-D3(BJ) relaxations and vibrations, in the DFT code, 2 runs (5 to 9 atoms): 11 to 91 s each on 4 vCPUs (AMD EPYC).", "single points in four functionals, with PBE0's charges and bond orders, in the DFT code, 2 runs (5 to 9 atoms): 18 to 22 s each on 4 vCPUs (AMD EPYC).", "CCSD(T) in a triple-zeta basis, and MP2 in a quadruple-zeta one, in the DFT code (14 atoms): 232 s on 16 vCPUs (AMD EPYC).", "CCSD(T) in a triple-zeta basis, and MP2 in a quadruple-zeta one, in the DFT code, 2 runs (5 to 9 atoms): 9 to 12 s each on 8 vCPUs (AMD EPYC).", "PBE0-D3(BJ) single points of the two unrelaxed fragments, in the DFT code (5 atoms): 10 s on 4 vCPUs (AMD EPYC)."]}